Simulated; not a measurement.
{"material": "amorphous Sn₄₀In₃₆Si₂₄ oxide", "nominal_atomic_percent": {"In": 12.77, "O": 64.54, "Si": 8.51, "Sn": 14.18}, "how_its_cells_were_made": "The learned potential PET-MAD-S 1.6 cooled 6 melts of about 99 atoms (starting temperature 3500 to 4300 K) at 77 to 95 K/ps, with its pressure corrected to DFT's, to 45% of their starting temperature, and then to 300 K in a few ps. VASP, in r²SCAN+rVV10 without spin, then relaxed each glass's atoms and volume at 0 K. Springs kept the hot anions from pairing. So fast a quench leaves more disorder than a real glass has, and the composition may really crystallise or unmix.", "cell": "Number 5 of 6. One cell's values scatter about the glass's.", "atoms_in_the_cell": {"In": 14, "O": 65, "Si": 8, "Sn": 14}, "structure": {"method": "A learned potential's quench, last relaxed in r²SCAN+rVV10 by our DFT code.", "cubic_cell_side_angstrom": 10.958, "positions_angstrom": {"In": [[9.34, 10.03, 0.14], [8.06, 1.95, 0.56], [8.77, 7.07, 2.52], [3.75, 10.11, 1.99], [0.12, 3.37, 6.12], [2.62, 4.71, 0.21], [1.45, 7.64, 1.59], [2.6, 10.45, 9.8], [5.05, 3.88, 5.2], [4.98, 5.55, 8.59], [5.01, 6.96, 2.71], [10.37, 6.91, 6.05], [2.71, 1.16, 4.72], [7.18, 6.81, 5.67]], "O": [[6.3, 2.19, 4.54], [10.3, 5.06, 7.11], [8.94, 4.76, 2.84], [0.22, 4.0, 9.59], [9.56, 2.52, 7.78], [5.21, 8.78, 1.32], [6.29, 3.87, 2.5], [3.15, 7.92, 2.89], [0.36, 10.93, 8.1], [6.94, 1.84, 7.13], [8.94, 2.74, 5.41], [0.85, 8.95, 3.16], [6.76, 10.56, 3.95], [3.6, 7.29, 8.87], [3.92, 10.26, 8.18], [6.0, 8.08, 4.37], [4.91, 4.0, 7.23], [6.18, 8.67, 8.98], [1.4, 1.1, 10.37], [5.21, 1.08, 2.44], [10.58, 6.51, 1.64], [1.46, 8.74, 8.98], [8.48, 7.32, 7.24], [6.88, 6.52, 1.91], [7.9, 8.34, 10.88], [2.23, 9.43, 0.63], [9.43, 8.98, 2.02], [4.17, 1.86, 8.94], [4.58, 5.05, 1.06], [1.34, 2.38, 7.75], [6.57, 5.92, 9.86], [0.68, 1.63, 5.16], [9.53, 6.09, 9.53], [1.89, 5.29, 2.21], [1.8, 10.3, 5.47], [10.77, 0.02, 1.66], [7.94, 1.74, 2.71], [10.87, 2.9, 1.42], [5.73, 6.83, 7.14], [8.94, 7.12, 4.57], [0.43, 4.33, 4.21], [3.52, 3.1, 3.83], [2.41, 0.63, 2.71], [10.85, 8.84, 6.77], [9.82, 9.02, 9.32], [2.84, 2.77, 0.98], [9.92, 10.42, 4.21], [4.33, 0.14, 0.03], [0.99, 6.31, 8.38], [3.43, 7.96, 6.15], [4.22, 5.64, 4.2], [4.16, 10.05, 4.16], [2.28, 4.19, 6.11], [3.97, 1.69, 6.32], [8.18, 3.9, 0.17], [6.23, 0.49, 9.38], [1.26, 6.84, 4.89], [7.46, 10.89, 0.72], [3.25, 4.53, 9.22], [9.54, 1.08, 10.32], [6.91, 4.85, 5.08], [5.65, 2.53, 0.19], [9.01, 0.28, 6.56], [5.75, 9.93, 6.31], [1.93, 6.67, 10.75]], "Si": [[5.66, 9.63, 4.68], [2.03, 7.2, 9.22], [0.04, 9.35, 8.3], [10.66, 5.29, 8.73], [8.51, 1.8, 6.74], [5.09, 1.37, 10.2], [10.5, 9.88, 2.86], [6.56, 1.09, 3.36]], "Sn": [[4.68, 8.5, 7.54], [2.35, 8.57, 4.67], [7.84, 3.52, 3.91], [3.12, 3.19, 7.69], [5.35, 0.71, 7.46], [10.85, 10.88, 5.89], [4.53, 2.98, 2.04], [1.23, 1.46, 1.37], [8.0, 7.33, 9.15], [6.26, 9.56, 10.78], [6.64, 4.94, 0.71], [10.85, 4.64, 2.31], [10.91, 1.95, 9.15], [2.29, 5.13, 4.32]]}}, "density": {"method": "The volume that VASP's r²SCAN+rVV10 gave after the learned potential's quench.", "known_error": "It was 4% from the measured density (root mean square) in 45 oxide glasses and dense films.", "g_per_cm3": 5.72}, "thermal_conductivity": {"method": "Calculated by the harmonic theory of Allen and Feldman, in r²SCAN+rVV10 without spin, by our plane-wave PAW DFT code. That relaxed the cell's atoms again at its volume, to 0.003 eV/Å, and found its force constants by perturbation theory, at 500 eV and Γ. They were interpolated to 4×4×4 wavevectors, with the long-ranged forces of the Born charges. A mode's diffusivity sums its couplings to the others by the heat flux, and we gave that sum's delta function a Gaussian's standard deviation of 1.1 meV, which is four spacings of the lower half of the modes. The modes have Bose–Einstein statistics, and the structure is frozen at every temperature. Anharmonicity, the long free paths of sound waves, any electrons' heat and a film's interfaces are left out.", "known_error": "It usually reads low, and it failed its check on films. For about 55 bulk oxide glasses at room temperature, it gave a median 0.8 of the measured value, and 0.65 to 1.1 for eight in ten. About a quarter of those were measured as diffusivities, which we multiplied by our own heat capacities. For 19 oxide and nitride films the median was 0.8 too, but that range was 0.5 to 1.6, and it predicted the changes between one laboratory's films no better than assuming none. In–Zn and In–Ga–Zn oxides read 0.45 to 0.75, and no oxide of Hf or Zr could be checked. Other temperatures are nearly unchecked, and the cold values can be much lower still, as Si₃N₄'s was at 100 K.", "at_300_k_w_per_m_k": 0.682, "along_x_y_and_z_at_300_k_w_per_m_k": [0.637, 0.685, 0.724], "by_temperature_w_per_m_k": {"100 K": 0.393, "150 K": 0.512, "200 K": 0.59, "250 K": 0.644, "300 K": 0.682, "400 K": 0.729, "500 K": 0.755, "600 K": 0.771}}, "dielectric_response": {"method": "Perturbation theory in r²SCAN+rVV10 by our DFT code, on a shifted 2×2×2 mesh, with the ions' part from the harmonic modes at Γ. One soft mode can dominate that part in a cell.", "known_error": "These weren't themselves checked against measurements. In 356 oxide cells both constants were a median 2% above those of a method in VASP, whose static constant erred by about 25% against measured oxides. That one was 1.6 to 1.8 times too high for five of nine films with much La or Zr, and only 0.4 to 0.6 of the four highest measured constants, those of Nb₂O₅, SrTa₂O₆, LaLuO₃ and a bismuth borate.", "electronic_dielectric_constant": 3.73, "static_dielectric_constant": 12.1, "mean_born_charges_e": {"In": 3.32, "O": -1.98, "Si": 3.31, "Sn": 3.98}}, "run_times": ["r²SCAN+rVV10 relaxation, perturbation theory with a field and Allen–Feldman sums in our DFT code (101 atoms): 741 s on 16 vCPUs (AMD EPYC)."]}